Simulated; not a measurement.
{"material": "amorphous AlN on InGaAs₂", "family": "amorphous insulators on silicon, germanium and other cubic channels", "design": {"channel": "InGaAs2", "host": "Al", "guest": null, "share": 0.4, "nitrogen": 1}, "what": "one periodic stack of amorphous AlN and InGaAs₂(001), with two interfaces", "formula": "Al101Ga24In24As40N109", "method": "A stack is periodic, with two abrupt interfaces on InGaAs₂(001), and has no native oxide, interlayer, hydrogen or fixed charge. Both of the channel's faces end in Ga and In. The insulator has just enough extra anions to take the electrons of the faces' cut bonds. The channel is an unstrained, ordered cell of eight atoms, and not a random alloy. The insulator was melted and quenched between the faces by the learned potential PET-MAD, with every mass set to 25 u, under restraints that keep the channel whole, its back bonds free of anions, the anions apart and the film unpolarised. Then r²SCAN relaxed it for up to about eight steps at one k-point, with the channel's inner planes held, and lined up the two sides by the potentials at their atoms. The insulator's edges are medians over 6 cells of the glass alone, which PET-MAD quenched and r²SCAN relaxed. They are from PBE0 with 1/ε∞ of exact exchange, in one snapshot of PET-MAD's zero-point and 300 K vibrations. The channel's edges are HSE06's at r²SCAN's lattice, with the valence edge raised as spin–orbit coupling raises r²SCAN's. The code is our DFT code, but for the channel's lattice and spin–orbit shift and the glass's ε∞, which are VASP's.", "check_against_measurements": {"summary": "This method failed its check, against internal photoemission from one group on 12 channels and photoemission from seven groups on silicon. Between channels, a change in the insulator's conduction edge over the channel's valence edge was 0.68 eV off (root mean square), where 0.5 was allowed and predicting no change gives 0.70. A change of insulator was 0.69 eV off for electrons, against 0.64, and 0.87 for holes, against 0.92. Without silica, both were about twice as far off as predicting no change. Against internal photoemission, the conduction edges of insulators other than silica lay 0.5 eV too low on silicon, on average, and 0.5 eV too high on germanium. Barriers for holes were 0.7 eV too high on average, and Al₂O₃'s and HfO₂'s on silicon 0.9 to 2.3 eV too high. Nine of the alloy channels weren't compared, SiGe among them. The channel's gap, which the barrier for electrons subtracts, is unchecked, as are the density, the permittivity and the bonds.", "properties": {}}, "caveats": ["The potential feels no long-range field, and it sets where the ions near the interface end up, and so the interface's dipole. Melting eight pairs again in r²SCAN moved their mean barriers by up to 0.7 eV, and the standard errors leave that out.", "A stack has a gap if r²SCAN gives it over 0.3 eV at its one k-point. The others are averaged in, and the mean is unsound if they are the majority.", "By our own rule, a cell is partly crystallised if its cations' strongest Bragg peak is over half a perfect crystal's. Glassy ones have 0.15 to 0.4 of it, and some lie between.", "The hybrid's gaps of these glasses can miss those of real films by about 2 eV either way. Silica's is 9.9 eV against a measured 8.9 (Afanas'ev and Stesmans, 2000)."], "this_stack": {"electron_barrier_ev": 2.192, "hole_barrier_ev": 0.926, "r2scan_gap_at_one_k_point_ev": 0.329}, "mean_of_all_stacks": {"electron_barrier_ev": 1.973, "hole_barrier_ev": 1.145, "percent_with_a_gap": 90.0}, "partly_crystallised": false, "strongest_bragg_peak_of_the_cations": 0.192, "mean_atom_of_the_channel_faces": {"bonds_to_insulator_anions": 1.875, "bonds_to_insulator_cations": 0.5, "bonds_along_the_face": 0.0, "share_with_under_four_bonds": 0.188}, "largest_force_left_ev_angstrom": 0.054, "quench_ps": 13.8, "structure_from_learned_potential": {"lattice_angstrom": [[11.782, 0.0, 0.0], [0.0, 11.782, 0.0], [0.0, 0.0, 34.662]], "sites_fractional": [["Ga", 0.9855, 0.0191, 0.4206], ["In", 0.2091, 0.1924, 0.42], ["Ga", 0.9939, 0.4805, 0.4235], ["In", 0.2631, 0.8073, 0.4407], ["Ga", 0.5593, 0.0566, 0.4326], ["In", 0.766, 0.2907, 0.4227], ["Ga", 0.5116, 0.5317, 0.4229], ["In", 0.7773, 0.78, 0.4249], ["As", 0.1226, 0.3688, 0.3831], ["As", 0.3976, 0.1221, 0.3847], ["As", 0.1173, 0.8825, 0.3862], ["As", 0.3796, 0.6555, 0.3879], ["As", 0.6099, 0.3909, 0.3822], ["As", 0.8828, 0.1485, 0.3784], ["As", 0.6197, 0.8884, 0.3871], ["As", 0.8916, 0.6296, 0.3831], ["Ga", 0.0056, 0.2566, 0.3372], ["In", 0.2552, 0.9999, 0.3407], ["Ga", 0.0058, 0.7529, 0.3405], ["In", 0.2598, 0.511, 0.3423], ["Ga", 0.4979, 0.2534, 0.3401], ["In", 0.753, 0.0042, 0.3404], ["Ga", 0.5036, 0.7582, 0.3416], ["In", 0.7539, 0.5082, 0.3396], ["As", 0.1151, 0.125, 0.2974], ["As", 0.385, 0.375, 0.2974], ["As", 0.1151, 0.625, 0.2974], ["As", 0.385, 0.875, 0.2974], ["As", 0.6151, 0.125, 0.2974], ["As", 0.885, 0.375, 0.2974], ["As", 0.6151, 0.625, 0.2974], ["As", 0.885, 0.875, 0.2974], ["Ga", 0.0, 0.0, 0.2549], ["In", 0.25, 0.25, 0.2549], ["Ga", 0.0, 0.5, 0.2549], ["In", 0.25, 0.75, 0.2549], ["Ga", 0.5, 0.0, 0.2549], ["In", 0.75, 0.25, 0.2549], ["Ga", 0.5, 0.5, 0.2549], ["In", 0.75, 0.75, 0.2549], ["As", 0.1151, 0.375, 0.2124], ["As", 0.385, 0.125, 0.2124], ["As", 0.1151, 0.875, 0.2124], ["As", 0.385, 0.625, 0.2124], ["As", 0.6151, 0.375, 0.2124], ["As", 0.885, 0.125, 0.2124], ["As", 0.6151, 0.875, 0.2124], ["As", 0.885, 0.625, 0.2124], ["Ga", 0.0, 0.25, 0.17], ["In", 0.25, 0.0, 0.17], ["Ga", 0.0, 0.75, 0.17], ["In", 0.25, 0.5, 0.17], ["Ga", 0.5, 0.25, 0.17], ["In", 0.75, 0.0, 0.17], ["Ga", 0.5, 0.75, 0.17], ["In", 0.75, 0.5, 0.17], ["As", 0.1151, 0.125, 0.1275], ["As", 0.385, 0.375, 0.1275], ["As", 0.1151, 0.625, 0.1275], ["As", 0.385, 0.875, 0.1275], ["As", 0.6151, 0.125, 0.1275], ["As", 0.885, 0.375, 0.1275], ["As", 0.6151, 0.625, 0.1275], ["As", 0.885, 0.875, 0.1275], ["Ga", 0.997, 0.0054, 0.0844], ["In", 0.2501, 0.2515, 0.0862], ["Ga", 0.998, 0.503, 0.0836], ["In", 0.2499, 0.7483, 0.0858], ["Ga", 0.5024, 0.9963, 0.0865], ["In", 0.7482, 0.2601, 0.081], ["Ga", 0.5057, 0.5044, 0.0815], ["In", 0.7437, 0.7541, 0.0824], ["As", 0.1243, 0.3798, 0.0413], ["As", 0.4033, 0.1383, 0.0481], ["As", 0.1308, 0.8895, 0.0448], ["As", 0.3814, 0.6345, 0.0392], ["As", 0.6247, 0.3945, 0.0328], ["As", 0.8841, 0.1316, 0.0364], ["As", 0.599, 0.875, 0.0397], ["As", 0.8844, 0.6298, 0.037], ["Ga", 0.0498, 0.2271, 0.0003], ["In", 0.2727, 0.0255, 0.0044], ["Ga", 0.9792, 0.7987, 0.0101], ["In", 0.2935, 0.4697, 0.0003], ["Ga", 0.5016, 0.2518, 0.9955], ["In", 0.7146, 0.0258, 0.9993], ["Ga", 0.4502, 0.7717, 0.9877], ["In", 0.7445, 0.5387, 0.9818], ["Al", 0.1313, 0.966, 0.8747], ["Al", 0.5022, 0.4239, 0.6908], ["N", 0.0682, 0.3237, 0.5134], ["Al", 0.8717, 0.8519, 0.4933], ["N", 0.5948, 0.1361, 0.5413], ["N", 0.8059, 0.3933, 0.8408], ["Al", 0.8578, 0.2593, 0.6138], ["N", 0.5467, 0.5053, 0.6424], ["N", 0.5796, 0.2152, 0.7764], ["N", 0.8553, 0.6281, 0.8569], ["Al", 0.913, 0.3328, 0.5033], ["Al", 0.2167, 0.7969, 0.615], ["N", 0.4786, 0.8864, 0.8226], ["Al", 0.2068, 0.3447, 0.8476], ["N", 0.0363, 0.3217, 0.9449], ["N", 0.5086, 0.5477, 0.4748], ["Al", 0.3315, 0.4434, 0.5556], ["Al", 0.5875, 0.9981, 0.6698], ["N", 0.9756, 0.7421, 0.7738], ["Al", 0.4454, 0.0037, 0.8584], ["N", 0.2382, 0.0904, 0.6976], ["Al", 0.2869, 0.8468, 0.5287], ["N", 0.312, 0.5816, 0.7654], ["Al", 0.1902, 0.818, 0.7336], ["Al", 0.0888, 0.9654, 0.4928], ["N", 0.724, 0.0655, 0.6871], ["N", 0.2943, 0.9993, 0.8811], ["Al", 0.8249, 0.0508, 0.6454], ["Al", 0.8649, 0.5303, 0.6426], ["N", 0.2824, 0.3056, 0.7546], ["N", 0.0024, 0.2644, 0.5997], ["N", 0.4264, 0.1629, 0.8405], ["Al", 0.5925, 0.9936, 0.5188], ["Al", 0.8833, 0.3103, 0.9354], ["N", 0.8057, 0.7019, 0.4856], ["N", 0.3639, 0.3967, 0.8254], ["Al", 0.7861, 0.7775, 0.8555], ["Al", 0.1234, 0.3124, 0.7636], ["Al", 0.0851, 0.8067, 0.8108], ["Al", 0.4548, 0.5188, 0.846], ["N", 0.5869, 0.1368, 0.9668], ["Al", 0.0248, 0.8394, 0.5509], ["Al", 0.6352, 0.1106, 0.5942], ["Al", 0.6359, 0.3706, 0.6372], ["N", 0.7538, 0.9599, 0.5166], ["N", 0.8735, 0.0088, 0.7638], ["Al", 0.106, 0.2982, 0.5666], ["Al", 0.7509, 0.8006, 0.6715], ["N", 0.3315, 0.8897, 0.6401], ["N", 0.7933, 0.1168, 0.5957], ["Al", 0.8125, 0.7205, 0.7715], ["Al", 0.061, 0.4247, 0.6946], ["N", 0.7986, 0.4398, 0.927], ["N", 0.1213, 0.6811, 0.8454], ["N", 0.0683, 0.7755, 0.6382], ["Al", 0.7726, 0.6901, 0.5384], ["Al", 0.9678, 0.5827, 0.5636], ["Al", 0.7349, 0.3463, 0.8836], ["Al", 0.9365, 0.3187, 0.8376], ["Al", 0.3129, 0.1994, 0.5762], ["Al", 0.6333, 0.6307, 0.6166], ["N", 0.1327, 0.6837, 0.7142], ["N", 0.2461, 0.9442, 0.4883], ["N", 0.8371, 0.1918, 0.5095], ["Al", 0.2873, 0.15, 0.8669], ["N", 0.6635, 0.9001, 0.9488], ["N", 0.8699, 0.8967, 0.6464], ["N", 0.78, 0.4065, 0.6148], ["N", 0.3872, 0.6494, 0.6897], ["Al", 0.1235, 0.4677, 0.5041], ["N", 0.179, 0.5104, 0.6695], ["N", 0.5482, 0.0328, 0.8977], ["Al", 0.8634, 0.4546, 0.7397], ["N", 0.801, 0.1971, 0.911], ["N", 0.6401, 0.3714, 0.5321], ["N", 0.2787, 0.4512, 0.4995], ["Al", 0.3305, 0.1891, 0.7927], ["Al", 0.2579, 0.0385, 0.646], ["Al", 0.3639, 0.9027, 0.784], ["Al", 0.1011, 0.4665, 0.9284], ["Al", 0.896, 0.0802, 0.8844], ["Al", 0.8252, 0.0758, 0.8067], ["N", 0.5501, 0.709, 0.7606], ["Al", 0.0318, 0.6131, 0.7456], ["Al", 0.5327, 0.7324, 0.8387], ["Al", 0.5274, 0.095, 0.7487], ["Al", 0.3879, 0.5941, 0.9117], ["Al", 0.1602, 0.5551, 0.5952], ["N", 0.0634, 0.4132, 0.8481], ["N", 0.0706, 0.9536, 0.8272], ["N", 0.1728, 0.8708, 0.5682], ["N", 0.2192, 0.4012, 0.5909], ["N", 0.8332, 0.9194, 0.8891], ["Al", 0.6327, 0.3259, 0.7439], ["Al", 0.415, 0.6954, 0.5729], ["Al", 0.8822, 0.5546, 0.4829], ["Al", 0.6738, 0.9444, 0.8849], ["Al", 0.9387, 0.8787, 0.7449], ["N", 0.4243, 0.8437, 0.5531], ["Al", 0.6329, 0.9211, 0.8049], ["N", 0.1109, 0.5838, 0.5426], ["Al", 0.1118, 0.6804, 0.4978], ["Al", 0.757, 0.5341, 0.8259], ["N", 0.675, 0.1574, 0.4554], ["Al", 0.6192, 0.8202, 0.7339], ["N", 0.3407, 0.1485, 0.6223], ["Al", 0.3536, 0.0493, 0.4818], ["Al", 0.0104, 0.5658, 0.8547], ["Al", 0.1409, 0.1872, 0.5002], ["N", 0.4296, 0.5608, 0.5467], ["N", 0.6032, 0.2692, 0.8737], ["N", 0.8666, 0.9432, 0.4484], ["Al", 0.8533, 0.586, 0.9099], ["N", 0.1343, 0.1051, 0.9728], ["Al", 0.4122, 0.6885, 0.7413], ["Al", 0.6065, 0.5684, 0.7712], ["N", 0.3742, 0.0552, 0.7684], ["N", 0.7394, 0.8066, 0.8069], ["N", 0.6893, 0.046, 0.8336], ["N", 0.0419, 0.5613, 0.4691], ["N", 0.8762, 0.4848, 0.5326], ["N", 0.0672, 0.9211, 0.7155], ["N", 0.8705, 0.4097, 0.4554], ["Al", 0.3491, 0.3171, 0.4967], ["N", 0.2481, 0.2729, 0.8984], ["N", 0.2497, 0.514, 0.9361], ["N", 0.9931, 0.9974, 0.5419], ["N", 0.0313, 0.8166, 0.4968], ["N", 0.232, 0.8084, 0.7881], ["Al", 0.9092, 0.7581, 0.6189], ["Al", 0.2687, 0.6712, 0.8154], ["N", 0.7781, 0.6712, 0.6388], ["Al", 0.0703, 0.6339, 0.6647], ["N", 0.3966, 0.3002, 0.5462], ["Al", 0.6212, 0.7458, 0.9275], ["N", 0.0396, 0.4455, 0.7508], ["Al", 0.8515, 0.0704, 0.5482], ["N", 0.9289, 0.1596, 0.8355], ["N", 0.768, 0.686, 0.94], ["N", 0.0686, 0.1696, 0.7609], ["Al", 0.7543, 0.9886, 0.732], ["N", 0.0981, 0.039, 0.6322], ["N", 0.7895, 0.3221, 0.7372], ["Al", 0.3744, 0.4312, 0.7712], ["Al", 0.5686, 0.5199, 0.5246], ["Al", 0.6811, 0.2271, 0.5076], ["N", 0.0769, 0.0973, 0.4598], ["N", 0.5707, 0.9913, 0.6168], ["Al", 0.2961, 0.9043, 0.9228], ["Al", 0.0289, 0.9134, 0.6603], ["Al", 0.7921, 0.0622, 0.4748], ["Al", 0.1254, 0.1967, 0.9267], ["Al", 0.5304, 0.9921, 0.9488], ["N", 0.5053, 0.7249, 0.6165], ["N", 0.4803, 0.6894, 0.9417], ["Al", 0.7701, 0.2244, 0.6958], ["Al", 0.0656, 0.1057, 0.8099], ["Al", 0.7497, 0.4523, 0.5628], ["N", 0.3549, 0.8517, 0.7262], ["N", 0.1968, 0.1957, 0.8258], ["Al", 0.6337, 0.1649, 0.9141], ["N", 0.1827, 0.1548, 0.5522], ["N", 0.0452, 0.072, 0.9042], ["N", 0.5887, 0.8407, 0.6823], ["Al", 0.4656, 0.8863, 0.6037], ["N", 0.017, 0.5893, 0.9124], ["N", 0.6145, 0.9654, 0.7548], ["N", 0.7897, 0.8158, 0.7245], ["Al", 0.5417, 0.2761, 0.561], ["N", 0.6351, 0.7885, 0.8765], ["N", 0.9035, 0.7389, 0.5643], ["Al", 0.3574, 0.0129, 0.7171], ["N", 0.5229, 0.45, 0.7456], ["Al", 0.4608, 0.2061, 0.6528], ["N", 0.3737, 0.3357, 0.6737], ["Al", 0.2696, 0.2472, 0.7038], ["N", 0.0013, 0.5665, 0.6152], ["Al", 0.1068, 0.0703, 0.7252], ["N", 0.4796, 0.0899, 0.6946], ["N", 0.9343, 0.5271, 0.6919], ["N", 0.4947, 0.9974, 0.4774], ["N", 0.2858, 0.6501, 0.606], ["N", 0.5684, 0.2499, 0.6119], ["Al", 0.0509, 0.9775, 0.9485], ["N", 0.6706, 0.5951, 0.5612], ["N", 0.6209, 0.3095, 0.6868], ["N", 0.3851, 0.6583, 0.8548], ["N", 0.1319, 0.2913, 0.6768], ["N", 0.291, 0.1933, 0.4759], ["N", 0.3803, 0.3315, 0.9749], ["Al", 0.2533, 0.5865, 0.7094], ["Al", 0.8152, 0.8486, 0.9396], ["N", 0.8915, 0.1928, 0.6627], ["Al", 0.0421, 0.1956, 0.6456], ["N", 0.7764, 0.5632, 0.7706], ["Al", 0.1111, 0.7113, 0.8988], ["Al", 0.1112, 0.03, 0.5774], ["Al", 0.4264, 0.8056, 0.676], ["N", 0.9364, 0.8899, 0.9696], ["N", 0.1478, 0.8537, 0.9177], ["N", 0.269, 0.7104, 0.4929], ["N", 0.3893, 0.9198, 0.9648], ["N", 0.5946, 0.5664, 0.8264], ["Al", 0.3386, 0.378, 0.9274], ["N", 0.4439, 0.4485, 0.8953], ["Al", 0.4563, 0.315, 0.8632], ["Al", 0.2392, 0.3786, 0.6463], ["Al", 0.3663, 0.5848, 0.4963], ["Al", 0.594, 0.1749, 0.8273], ["Al", 0.4193, 0.6078, 0.6402]]}, "structure_after_r2scan": {"lattice_angstrom": [[11.782, 0.0, 0.0], [0.0, 11.782, 0.0], [0.0, 0.0, 34.662]], "sites_fractional": [["Ga", 0.9769, 0.0026, 0.4209], ["In", 0.1977, 0.1748, 0.4209], ["Ga", 0.9845, 0.4639, 0.4243], ["In", 0.2574, 0.7901, 0.4421], ["Ga", 0.5453, 0.0451, 0.4325], ["In", 0.7549, 0.275, 0.4235], ["Ga", 0.5032, 0.52, 0.4238], ["In", 0.768, 0.764, 0.4243], ["As", 0.1182, 0.3575, 0.3844], ["As", 0.3918, 0.1209, 0.3845], ["As", 0.1132, 0.8715, 0.3867], ["As", 0.3782, 0.6502, 0.3881], ["As", 0.6056, 0.383, 0.3823], ["As", 0.8796, 0.1398, 0.3792], ["As", 0.6134, 0.8799, 0.3869], ["As", 0.8904, 0.6208, 0.3833], ["Ga", 0.0009, 0.2514, 0.3377], ["In", 0.2508, 0.9946, 0.3414], ["Ga", 0.0021, 0.7487, 0.3405], ["In", 0.2544, 0.5047, 0.3436], ["Ga", 0.4949, 0.2501, 0.3398], ["In", 0.7483, 0.9981, 0.341], ["Ga", 0.5013, 0.7549, 0.3413], ["In", 0.7498, 0.5033, 0.3402], ["As", 0.1151, 0.125, 0.2974], ["As", 0.385, 0.375, 0.2974], ["As", 0.1151, 0.625, 0.2974], ["As", 0.385, 0.875, 0.2974], ["As", 0.6151, 0.125, 0.2974], ["As", 0.885, 0.375, 0.2974], ["As", 0.6151, 0.625, 0.2974], ["As", 0.885, 0.875, 0.2974], ["Ga", 0.0, 0.0, 0.2549], ["In", 0.25, 0.25, 0.2549], ["Ga", 0.0, 0.5, 0.2549], ["In", 0.25, 0.75, 0.2549], ["Ga", 0.5, 0.0, 0.2549], ["In", 0.75, 0.25, 0.2549], ["Ga", 0.5, 0.5, 0.2549], ["In", 0.75, 0.75, 0.2549], ["As", 0.1151, 0.375, 0.2124], ["As", 0.385, 0.125, 0.2124], ["As", 0.1151, 0.875, 0.2124], ["As", 0.385, 0.625, 0.2124], ["As", 0.6151, 0.375, 0.2124], ["As", 0.885, 0.125, 0.2124], ["As", 0.6151, 0.875, 0.2124], ["As", 0.885, 0.625, 0.2124], ["Ga", 0.0, 0.25, 0.17], ["In", 0.25, 0.0, 0.17], ["Ga", 0.0, 0.75, 0.17], ["In", 0.25, 0.5, 0.17], ["Ga", 0.5, 0.25, 0.17], ["In", 0.75, 0.0, 0.17], ["Ga", 0.5, 0.75, 0.17], ["In", 0.75, 0.5, 0.17], ["As", 0.1151, 0.125, 0.1275], ["As", 0.385, 0.375, 0.1275], ["As", 0.1151, 0.625, 0.1275], ["As", 0.385, 0.875, 0.1275], ["As", 0.6151, 0.125, 0.1275], ["As", 0.885, 0.375, 0.1275], ["As", 0.6151, 0.625, 0.1275], ["As", 0.885, 0.875, 0.1275], ["Ga", 0.997, 0.0027, 0.0842], ["In", 0.2512, 0.2496, 0.0854], ["Ga", 0.9995, 0.4989, 0.0835], ["In", 0.2521, 0.7449, 0.086], ["Ga", 0.5064, 0.9913, 0.087], ["In", 0.7499, 0.2557, 0.0807], ["Ga", 0.5075, 0.4984, 0.0817], ["In", 0.7474, 0.7493, 0.0826], ["As", 0.1184, 0.3696, 0.0401], ["As", 0.398, 0.1244, 0.0483], ["As", 0.1244, 0.8784, 0.0452], ["As", 0.3783, 0.6211, 0.0399], ["As", 0.6173, 0.3795, 0.033], ["As", 0.8787, 0.1196, 0.036], ["As", 0.595, 0.8612, 0.0423], ["As", 0.8797, 0.6147, 0.0374], ["Ga", 0.0448, 0.2095, 0.0003], ["In", 0.2677, 0.0082, 0.0044], ["Ga", 0.9709, 0.7834, 0.0113], ["In", 0.2915, 0.4539, 0.9997], ["Ga", 0.4946, 0.2281, 0.9949], ["In", 0.71, 0.003, 0.9995], ["Ga", 0.4389, 0.7499, 0.9871], ["In", 0.7354, 0.5158, 0.9818], ["Al", 0.1229, 0.9379, 0.8757], ["Al", 0.488, 0.3952, 0.6911], ["N", 0.0559, 0.3026, 0.5143], ["Al", 0.8582, 0.8334, 0.4928], ["N", 0.5819, 0.1149, 0.5409], ["N", 0.7945, 0.3641, 0.8405], ["Al", 0.8431, 0.2331, 0.614], ["N", 0.5318, 0.4786, 0.6429], ["N", 0.5669, 0.1857, 0.7763], ["N", 0.8439, 0.5975, 0.8571], ["Al", 0.9012, 0.3137, 0.5041], ["Al", 0.2017, 0.7714, 0.6155], ["N", 0.4675, 0.8575, 0.8231], ["Al", 0.196, 0.3142, 0.8473], ["N", 0.0267, 0.2966, 0.9465], ["N", 0.4943, 0.5259, 0.4756], ["Al", 0.3168, 0.4197, 0.5567], ["Al", 0.5727, 0.971, 0.6698], ["N", 0.9598, 0.7138, 0.7746], ["Al", 0.436, 0.9744, 0.859], ["N", 0.2231, 0.0622, 0.6986], ["Al", 0.2704, 0.8226, 0.53], ["N", 0.297, 0.5524, 0.7656], ["Al", 0.1768, 0.7891, 0.734], ["Al", 0.0762, 0.9446, 0.4938], ["N", 0.709, 0.0377, 0.6873], ["N", 0.2861, 0.9702, 0.8828], ["Al", 0.8092, 0.0243, 0.6455], ["Al", 0.8496, 0.5044, 0.6428], ["N", 0.2667, 0.276, 0.7557], ["N", 0.988, 0.2371, 0.5999], ["N", 0.4164, 0.1328, 0.8412], ["Al", 0.5841, 0.9763, 0.5168], ["Al", 0.873, 0.284, 0.9359], ["N", 0.7922, 0.6822, 0.4861], ["N", 0.3521, 0.3668, 0.8255], ["Al", 0.772, 0.7437, 0.8557], ["Al", 0.1072, 0.2846, 0.7627], ["Al", 0.073, 0.7781, 0.8113], ["Al", 0.4426, 0.4902, 0.8454], ["N", 0.5799, 0.1116, 0.967], ["Al", 0.0083, 0.8176, 0.5513], ["Al", 0.6195, 0.0854, 0.5941], ["Al", 0.6214, 0.3438, 0.6375], ["N", 0.7425, 0.9409, 0.5154], ["N", 0.858, 0.9782, 0.7639], ["Al", 0.0926, 0.2739, 0.5675], ["Al", 0.7357, 0.7746, 0.6715], ["N", 0.3162, 0.8636, 0.6407], ["N", 0.7776, 0.0914, 0.5959], ["Al", 0.7961, 0.692, 0.7714], ["Al", 0.0448, 0.3972, 0.6945], ["N", 0.7878, 0.4124, 0.9275], ["N", 0.1097, 0.6519, 0.8458], ["N", 0.0539, 0.7485, 0.6391], ["Al", 0.7582, 0.6689, 0.5388], ["Al", 0.9532, 0.5608, 0.5641], ["Al", 0.725, 0.3175, 0.8835], ["Al", 0.9244, 0.2886, 0.8361], ["Al", 0.2997, 0.1738, 0.577], ["Al", 0.6174, 0.6052, 0.6173], ["N", 0.1174, 0.6552, 0.715], ["N", 0.2341, 0.9232, 0.4898], ["N", 0.8246, 0.1728, 0.5099], ["Al", 0.2788, 0.1208, 0.8682], ["N", 0.6512, 0.8677, 0.9538], ["N", 0.8554, 0.8702, 0.647], ["N", 0.7654, 0.381, 0.615], ["N", 0.3701, 0.622, 0.69], ["Al", 0.1109, 0.447, 0.5053], ["N", 0.1625, 0.4832, 0.67], ["N", 0.5419, 0.0027, 0.8984], ["Al", 0.8481, 0.4246, 0.7394], ["N", 0.7921, 0.1712, 0.9114], ["N", 0.6254, 0.3499, 0.5329], ["N", 0.2653, 0.429, 0.5006], ["Al", 0.3149, 0.1573, 0.7931], ["Al", 0.2428, 0.0121, 0.6468], ["Al", 0.3525, 0.8729, 0.7841], ["Al", 0.0918, 0.4426, 0.9317], ["Al", 0.8873, 0.0523, 0.885], ["Al", 0.8137, 0.0476, 0.8064], ["N", 0.5352, 0.6794, 0.76], ["Al", 0.0154, 0.5848, 0.7461], ["Al", 0.5273, 0.7035, 0.8379], ["Al", 0.5134, 0.0663, 0.7485], ["Al", 0.3782, 0.5681, 0.9105], ["Al", 0.1446, 0.5302, 0.5961], ["N", 0.0515, 0.3815, 0.8463], ["N", 0.0597, 0.9242, 0.8288], ["N", 0.1557, 0.847, 0.569], ["N", 0.2037, 0.3772, 0.5917], ["N", 0.8204, 0.8954, 0.8903], ["Al", 0.6191, 0.2972, 0.7438], ["Al", 0.3978, 0.6696, 0.5744], ["Al", 0.869, 0.535, 0.4837], ["Al", 0.6648, 0.9189, 0.8807], ["Al", 0.9246, 0.8492, 0.7452], ["N", 0.4061, 0.8167, 0.5546], ["Al", 0.6191, 0.8922, 0.8038], ["N", 0.0964, 0.5626, 0.5435], ["Al", 0.0979, 0.6601, 0.4982], ["Al", 0.7448, 0.5047, 0.8254], ["N", 0.6632, 0.1414, 0.4557], ["Al", 0.6035, 0.791, 0.7333], ["N", 0.3241, 0.124, 0.6234], ["Al", 0.3416, 0.0281, 0.4832], ["Al", 0.0005, 0.5342, 0.8547], ["Al", 0.1288, 0.1665, 0.5012], ["N", 0.4152, 0.5369, 0.5476], ["N", 0.5926, 0.2406, 0.8738], ["N", 0.856, 0.9262, 0.4477], ["Al", 0.843, 0.5577, 0.9099], ["N", 0.1265, 0.084, 0.9737], ["Al", 0.3966, 0.6602, 0.7412], ["Al", 0.5925, 0.5392, 0.7709], ["N", 0.3617, 0.0253, 0.7688], ["N", 0.718, 0.7713, 0.8078], ["N", 0.677, 0.0162, 0.8329], ["N", 0.0291, 0.5413, 0.4704], ["N", 0.8623, 0.4628, 0.533], ["N", 0.0535, 0.8922, 0.716], ["N", 0.8606, 0.3915, 0.4556], ["Al", 0.3359, 0.2956, 0.4976], ["N", 0.2396, 0.2456, 0.8994], ["N", 0.2414, 0.4896, 0.9368], ["N", 0.9787, 0.9759, 0.5424], ["N", 0.0169, 0.7964, 0.4972], ["N", 0.2196, 0.7791, 0.7883], ["Al", 0.895, 0.7316, 0.6197], ["Al", 0.2566, 0.6417, 0.8153], ["N", 0.7631, 0.6455, 0.6391], ["Al", 0.0558, 0.6071, 0.6654], ["N", 0.3816, 0.2765, 0.5472], ["Al", 0.6102, 0.7212, 0.9284], ["N", 0.0245, 0.4175, 0.7506], ["Al", 0.8379, 0.0494, 0.5484], ["N", 0.9166, 0.1295, 0.8359], ["N", 0.7585, 0.6593, 0.9404], ["N", 0.0563, 0.14, 0.7624], ["Al", 0.7397, 0.9594, 0.7318], ["N", 0.0827, 0.0131, 0.633], ["N", 0.7762, 0.2911, 0.7384], ["Al", 0.3601, 0.4015, 0.7712], ["Al", 0.5542, 0.4981, 0.5255], ["Al", 0.6683, 0.2084, 0.5082], ["N", 0.0653, 0.0772, 0.461], ["N", 0.5577, 0.9642, 0.6166], ["Al", 0.2874, 0.8737, 0.9237], ["Al", 0.0145, 0.8867, 0.6609], ["Al", 0.7821, 0.0456, 0.4741], ["Al", 0.1165, 0.1717, 0.927], ["Al", 0.524, 0.9643, 0.9495], ["N", 0.4886, 0.6985, 0.6178], ["N", 0.4658, 0.6666, 0.9415], ["Al", 0.7547, 0.197, 0.6961], ["Al", 0.0557, 0.0764, 0.8114], ["Al", 0.7356, 0.4298, 0.5634], ["N", 0.341, 0.8232, 0.7265], ["N", 0.1866, 0.1628, 0.8278], ["Al", 0.6247, 0.1368, 0.9139], ["N", 0.1694, 0.1307, 0.5528], ["N", 0.0369, 0.046, 0.9051], ["N", 0.574, 0.8132, 0.6819], ["Al", 0.4505, 0.8605, 0.6043], ["N", 0.007, 0.5603, 0.9127], ["N", 0.5996, 0.9358, 0.7542], ["N", 0.7737, 0.787, 0.7248], ["Al", 0.5273, 0.253, 0.5614], ["N", 0.6246, 0.7607, 0.8776], ["N", 0.8889, 0.7159, 0.565], ["Al", 0.3427, 0.9843, 0.7174], ["N", 0.5089, 0.4205, 0.7458], ["Al", 0.4465, 0.1805, 0.6536], ["N", 0.358, 0.3094, 0.6746], ["Al", 0.2554, 0.219, 0.7044], ["N", 0.9859, 0.5417, 0.6156], ["Al", 0.0917, 0.0419, 0.726], ["N", 0.4645, 0.0621, 0.6948], ["N", 0.9182, 0.4987, 0.6919], ["N", 0.4823, 0.9763, 0.4765], ["N", 0.2701, 0.6241, 0.607], ["N", 0.5526, 0.2235, 0.6121], ["Al", 0.0419, 0.9546, 0.9496], ["N", 0.657, 0.573, 0.5617], ["N", 0.6056, 0.2817, 0.6868], ["N", 0.3735, 0.6294, 0.855], ["N", 0.1166, 0.2635, 0.6776], ["N", 0.2792, 0.1716, 0.4766], ["N", 0.3747, 0.3118, 0.9755], ["Al", 0.2374, 0.5574, 0.7098], ["Al", 0.8024, 0.8248, 0.9404], ["N", 0.8759, 0.1665, 0.6629], ["Al", 0.0269, 0.1689, 0.646], ["N", 0.7624, 0.5345, 0.7703], ["Al", 0.0997, 0.6836, 0.8988], ["Al", 0.0961, 0.0068, 0.5782], ["Al", 0.4123, 0.777, 0.6757], ["N", 0.9228, 0.8728, 0.971], ["N", 0.1375, 0.8253, 0.9192], ["N", 0.2548, 0.6884, 0.4932], ["N", 0.3798, 0.8975, 0.9659], ["N", 0.5827, 0.538, 0.8262], ["Al", 0.3297, 0.3527, 0.9275], ["N", 0.4338, 0.4217, 0.8951], ["Al", 0.4455, 0.2868, 0.8632], ["Al", 0.2235, 0.3521, 0.647], ["Al", 0.3516, 0.5624, 0.4974], ["Al", 0.5813, 0.146, 0.827], ["Al", 0.4038, 0.5796, 0.6409]]}, "definitions": "The barrier for holes is the channel's valence edge less the insulator's, and that for electrons is the insulator's conduction edge less the channel's. By our own rule, the glass's valence edge passes over one filled level for every 20 anions, which in oxides usually puts it 0.2 to 0.7 eV under the highest, and with nitrogen can put it further. Its conduction edge passes over up to as many empty levels that are spread over fewer than ten atoms.", "run_times": ["r²SCAN and HSE06 on the channel's crystal in our DFT code (8 atoms): 279 s on 16 vCPUs (AMD EPYC).", "melt, quench and vibrations of the glass with PET-MAD, 6 runs (142 atoms): 3,089 to 3,964 s each on 4 vCPUs (AMD EPYC).", "r²SCAN relaxation of the glass in our DFT code, 6 runs (142 atoms): 77 to 174 s each on 16 vCPUs (AMD EPYC, Intel Xeon).", "levels of the glass in our DFT code, once with HSE06 and twice with dielectric-dependent PBE0, 6 runs (142 atoms): 147 to 551 s each on 16 vCPUs (AMD EPYC, Intel Xeon).", "melt and quench of the insulator on the channel with PET-MAD, 10 runs (298 atoms): 671 to 1,492 s each on 16 vCPUs (AMD EPYC, Intel Xeon).", "r²SCAN relaxation of the stack in our DFT code, 10 runs (298 atoms): 387 to 1,276 s each on 16 vCPUs (Intel Xeon)."]}